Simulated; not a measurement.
{"material": "SrZrO₃/Sr₀.₅Ca₀.₅Zr₀.₅Hf₀.₅O₃ on SrZrO₃(001)", "family": "junctions of perovskite oxides", "design": {"substrate": "SrZrO3", "face": "001", "first": "SrZrO3", "second": "Sr0.5Ca0.5Zr0.5Hf0.5O3"}, "junction": "SrZrO₃/Sr₀.₅Ca₀.₅Zr₀.₅Hf₀.₅O₃ on SrZrO₃(001)", "structure": "perovskite", "substrate": "SrZrO₃", "face": "(001)", "method": {"program": "dft", "version": "0.2.0 for most permittivities and relaxations of superlattices", "settings": "PAW at 520 eV. Each layer is relaxed in r²SCAN as a strained bulk crystal. Its band edges are those of a dielectric-dependent hybrid, which is PBE0 with its share of exact exchange set once to the inverse of the layer's electronic permittivity in r²SCAN. r²SCAN adds the shifts from a finer k-mesh and from spin–orbit coupling. The potentials at the atoms of an r²SCAN superlattice line up the two layers, whose middles are held while the interfaces relax, and the barriers are the mean of its two interfaces'."}, "check_against_measurements": {"summary": "The barrier for holes was compared with five measured junctions (Schafranek et al., 2011; Treske et al., 2015; Baniecki et al., 2017; Kim et al., 2019; Hoffmann et al., 2026), which are too few for a verdict. Two of the five are photoemission values that their authors think 0.3 and 0.4 eV too small, and two more junctions were left out since laboratories disagree. Its mean error was 0.58 eV in a value, more than the measured values' mean size of 0.34 eV, and 0.43 eV in a change between two junctions, which beats predicting no change (0.73 eV) only through one of the five. Two barriers calculated as 1.1 eV were measured as 0.16 and 0.30 eV, and one calculated as −0.54 eV as 0.15 eV. HSE06, which hadn't been chosen beforehand, did better on the same five, with 0.37 eV in a value and 0.16 eV in a change. The barrier for electrons did worse than predicting no change, with a mean error of 1.2 eV on six junctions, whose values were derived from valence offsets and gaps, or from tunnelling fits that their authors call underestimates (Kim et al., 2017 and 2019; Cho et al., 2021). Alloys and the gaps are unchecked.", "properties": {"barrier for holes": {"bar": "missed, with too few cases, an error in a change of 0.43 eV, against a bar of 0.35 and 0.73 for predicting no change, and an error in a value of 0.58 eV, against a bar of 0.17", "least_change_taken_as_resolved": "0.75 eV"}}, "failed": {"barrier for electrons": "an error in a change of 0.83 eV, against a bar of 0.13 and 0.27 for predicting no change"}}, "warnings": "An alloy is one small ordered cell, the interfaces are undoped, and the atoms don't vibrate. Whether a layer could be grown, or would relax its strain, separate or take another structure, is untested. Each bulk layer keeps a centre of inversion, so a ferroelectric is calculated unpolarised. The superlattice's free planes can polarise. In five junctions with a titanate, barring their moves in the plane changed the r²SCAN line-up by up to 0.05 eV. Relaxed in the DFT code's r²SCAN, eleven alloys' lattice constants lay from 0.1% below to 0.8% above the interpolated ones, so an alloy's strains can be out by that much. Two B cations in equal amounts are in rock-salt order, whose gap may be far from a random alloy's. The layers share an AO plane at one interface and a BO₂ plane at the other, and the barriers are the mean of the two. Those planes leave no charge even where the cations' valences differ, so any electron gas is left out.", "definitions": "The barrier for electrons is the second layer's conduction edge less the first's, and that for holes is the first's valence edge less the second's. Of the four methods, the last is the result, and the only one that the check against measurements speaks of. The substrate only sets the lattice in the plane. Strain is positive under tension, against a lattice that in an alloy is interpolated linearly between calculated ones.", "barriers_from_the_first_layer_into_the_second_eV": {"r²SCAN": {"electrons": 0.251, "holes": -0.036}, "HSE06": {"electrons": 0.29, "holes": -0.028}, "dielectric-dependent hybrid": {"electrons": 0.305, "holes": -0.016}, "that hybrid with spin–orbit coupling": {"electrons": 0.293, "holes": -0.038}}, "calculated_alignment": "between straddling and staggered, as one barrier is under 0.1 eV", "layers": [{"material": "SrZrO₃", "is_an_ordered_model_of_an_alloy": false, "strains_along_the_cell_vectors_in_the_plane_percent": [0.0, 0.0], "principal_strains_in_the_plane_percent": [0.0, 0.0], "strain_along_the_growth_percent": -0.1, "mean_bonds_A": {"Zr–O": 2.1}, "mean_B_O_B_angles_degrees": {"in the plane": 156.2, "across the plane": 155.5}, "electronic_permittivity_r2scan": 4.25, "share_of_exact_exchange": 0.236, "orbitals_of_the_edges_r2scan": {"valence": {"O 2p": 0.979, "Sr 5s": 0.009}, "conduction": {"O 2p": 0.024, "Zr 4d": 0.976}}, "gap_eV": {"r²SCAN": 4.283, "HSE06": 5.302, "dielectric-dependent hybrid": 5.932, "that hybrid with spin–orbit coupling": 5.925}, "structure_before_relaxing_A": {"symbols": ["O", "O", "O", "O", "O", "O", "O", "O", "O", "O", "O", "O", "Zr", "Zr", "Zr", "Zr", "Sr", "Sr", "Sr", "Sr"], "cell": [[5.812, 0.0, 0.0], [0.0, 5.812, 0.0], [0.0, 0.0, 8.22]], "positions": [[1.3077, 1.5983, -0.205485], [4.2137, 1.3077, 0.205485], [1.5983, 4.5043, -0.205485], [4.5043, 4.2137, 0.205485], [0.290621, 0.0, 2.055], [2.615379, 2.906, 2.055], [1.3077, 1.5983, 4.315485], [4.2137, 1.3077, 3.904515], [1.5983, 4.5043, 4.315485], [4.5043, 4.2137, 3.904515], [-0.290621, 0.0, 6.165], [3.196621, 2.906, 6.165], [0.0, 0.0, 0.0], [2.906, 2.906, 0.0], [0.0, 0.0, 4.11], [2.906, 2.906, 4.11], [2.906, 0.0, 2.055], [0.0, 2.906, 2.055], [2.906, 0.0, 6.165], [0.0, 2.906, 6.165]]}, "structure_after_relaxing_A": {"symbols": ["O", "O", "O", "O", "O", "O", "O", "O", "O", "O", "O", "O", "Zr", "Zr", "Zr", "Zr", "Sr", "Sr", "Sr", "Sr"], "cell": [[5.812, 0.0, 0.0], [0.0, 5.812, 0.0], [0.0, 0.0, 8.211578]], "positions": [[1.249176, 1.657868, 7.889033], [4.155176, 1.248132, 0.322545], [1.656824, 4.563868, 7.889033], [4.562824, 4.154132, 0.322545], [0.433001, 0.10454, 2.052894], [2.472999, 3.01054, 2.052894], [1.249176, 1.657868, 4.428333], [4.155176, 1.248132, 3.783244], [1.656824, 4.563868, 4.428333], [4.562824, 4.154132, 3.783244], [5.378999, -0.10454, 6.158683], [3.339001, 2.80146, 6.158683], [0.0, 0.0, 0.0], [2.906, 2.906, 0.0], [0.0, 0.0, 4.105789], [2.906, 2.906, 4.105789], [2.941757, -0.168638, 2.052894], [-0.035757, 2.737362, 2.052894], [2.870243, 0.168638, 6.158683], [0.035757, 3.074638, 6.158683]]}}, {"material": "Sr₀.₅Ca₀.₅Zr₀.₅Hf₀.₅O₃", "is_an_ordered_model_of_an_alloy": true, "strains_along_the_cell_vectors_in_the_plane_percent": [1.5, 1.5], "principal_strains_in_the_plane_percent": [1.5, 1.5], "strain_along_the_growth_percent": -0.74, "mean_bonds_A": {"Zr–O": 2.112, "Hf–O": 2.096}, "mean_B_O_B_angles_degrees": {"in the plane": 152.8, "across the plane": 149.5}, "electronic_permittivity_r2scan": 4.17, "share_of_exact_exchange": 0.24, "orbitals_of_the_edges_r2scan": {"valence": {"O 2p": 0.987}, "conduction": {"O 2p": 0.029, "Zr 4d": 0.58, "Hf 5d": 0.39}}, "gap_eV": {"r²SCAN": 4.498, "HSE06": 5.565, "dielectric-dependent hybrid": 6.22, "that hybrid with spin–orbit coupling": 6.181}, "structure_before_relaxing_A": {"symbols": ["O", "O", "O", "O", "O", "O", "O", "O", "O", "O", "O", "O", "Zr", "Hf", "Hf", "Zr", "Sr", "Ca", "Sr", "Ca"], "cell": [[5.812, 0.0, 0.0], [0.0, 5.812, 0.0], [0.0, 0.0, 8.02589]], "positions": [[1.3077, 1.5983, -0.200642], [4.2137, 1.3077, 0.200642], [1.5983, 4.5043, -0.200642], [4.5043, 4.2137, 0.200642], [0.290608, 0.0, 2.006473], [2.615392, 2.906, 2.006473], [1.3077, 1.5983, 4.213587], [4.2137, 1.3077, 3.812303], [1.5983, 4.5043, 4.213587], [4.5043, 4.2137, 3.812303], [-0.290608, 0.0, 6.019418], [3.196608, 2.906, 6.019418], [0.0, 0.0, 0.0], [2.906, 2.906, 0.0], [0.0, 0.0, 4.012945], [2.906, 2.906, 4.012945], [2.906, 0.0, 2.006473], [0.0, 2.906, 2.006473], [2.906, 0.0, 6.019418], [0.0, 2.906, 6.019418]]}, "structure_after_relaxing_A": {"symbols": ["O", "O", "O", "O", "O", "O", "O", "O", "O", "O", "O", "O", "Zr", "Hf", "Hf", "Zr", "Sr", "Ca", "Sr", "Ca"], "cell": [[5.812, 0.0, 0.0], [0.0, 5.812, 0.0], [-0.002394, 0.001893, 8.0377]], "positions": [[1.213716, 1.707511, 7.608223], [4.122273, 1.227557, 0.29735], [1.687334, 4.586336, 7.74035], [4.59589, 4.106383, 0.429477], [0.457983, 0.270715, 2.016532], [2.34329, 2.958275, 2.002172], [1.198265, 1.696096, 4.447377], [4.133489, 1.218369, 3.723719], [1.676117, 4.595525, 4.313981], [4.611341, 4.117797, 3.590323], [5.351624, -0.268822, 6.021168], [3.466316, 2.855619, 6.035528], [-0.0, 0.0, 0.0], [2.906, 2.906, 0.0], [-0.001197, 0.000947, 4.01885], [2.904803, 2.906947, 4.01885], [2.938353, -0.19539, 2.008785], [-0.040113, 2.688866, 2.011322], [2.871253, 0.197283, 6.028915], [0.03772, 3.125027, 6.026378]]}}], "superlattice": {"thicknesses_A": {"Sr₀.₅Ca₀.₅Zr₀.₅Hf₀.₅O₃": 22.1, "SrZrO₃": 26.7}, "atoms_held": [1, 3, 6, 8, 11, 14, 17, 20, 23, 26, 29, 31, 34, 36, 39, 42, 45, 48, 51, 53, 56, 59, 63, 66, 70, 73, 76, 79, 82, 85, 89, 92, 95, 98, 102, 105, 108, 111, 115, 118], "structure_before_relaxing_A": {"symbols": ["O", "O", "O", "O", "O", "O", "O", "O", "O", "O", "O", "O", "O", "O", "O", "O", "O", "O", "O", "O", "O", "O", "O", "O", "O", "O", "O", "O", "O", "O", "O", "O", "O", "Zr", "Zr", "Zr", "Hf", "Hf", "Hf", "Hf", "Hf", "Zr", "Zr", "Zr", "Sr", "Sr", "Sr", "Ca", "Ca", "Ca", "Sr", "Sr", "Ca", "Ca", "Ca", "O", "O", "O", "O", "O", "O", "O", "O", "O", "O", "O", "O", "O", "O", "O", "O", "O", "O", "O", "O", "O", "O", "O", "O", "O", "O", "O", "O", "O", "O", "O", "O", "O", "O", "O", "O", "O", "O", "O", "Zr", "Zr", "Zr", "Zr", "Zr", "Zr", "Zr", "Zr", "Zr", "Zr", "Zr", "Zr", "Zr", "Sr", "Sr", "Sr", "Sr", "Sr", "Sr", "Sr", "Sr", "Sr", "Sr", "Sr", "Sr", "Sr"], "cell": [[5.812, 0.0, 0.0], [0.0, 5.812, 0.0], [-0.006584, 0.005206, 48.791304]], "positions": [[1.209526, 1.710824, 48.361826], [1.213716, 1.707511, 7.608223], [1.211322, 1.709404, 15.645923], [4.119879, 1.22945, 8.33505], [4.117485, 1.231343, 16.37275], [1.683144, 4.589649, 48.493954], [1.687334, 4.586336, 7.74035], [1.68494, 4.588229, 15.77805], [4.593496, 4.108276, 8.467177], [4.591102, 4.110169, 16.504877], [0.457983, 0.270715, 2.016532], [0.455589, 0.272608, 10.054232], [0.453195, 0.274501, 18.091932], [2.34329, 2.958275, 2.002172], [2.340896, 2.960168, 10.039872], [2.338502, 2.962061, 18.077572], [1.198265, 1.696096, 4.447377], [1.195871, 1.697989, 12.485077], [1.193477, 1.699882, 20.522777], [4.133489, 1.218369, 3.723719], [4.131095, 1.220262, 11.761419], [4.128701, 1.222155, 19.799119], [1.676117, 4.595525, 4.313981], [1.673723, 4.597418, 12.351681], [1.671329, 4.599311, 20.389381], [4.611341, 4.117797, 3.590323], [4.608947, 4.11969, 11.628023], [4.606553, 4.121583, 19.665723], [5.351624, 5.543178, 6.021168], [5.34923, 5.545071, 14.058868], [3.466316, 2.855619, 6.035528], [3.463922, 2.857512, 14.073228], [3.461528, 2.859405, 22.110928], [-0.0, -0.0, -0.0], [5.809606, 0.001893, 8.0377], [5.807212, 0.003786, 16.0754], [2.903606, 2.907893, 8.0377], [2.901212, 2.909786, 16.0754], [5.810803, 0.000947, 4.01885], [5.808409, 0.00284, 12.05655], [5.806015, 0.004733, 20.09425], [2.904803, 2.906947, 4.01885], [2.902409, 2.90884, 12.05655], [2.900015, 2.910733, 20.09425], [2.938353, 5.61661, 2.008785], [2.935959, 5.618503, 10.046485], [2.933565, 5.620396, 18.084185], [5.771887, 2.688866, 2.011322], [5.769493, 2.690759, 10.049022], [5.767099, 2.692652, 18.086722], [2.871253, 0.197283, 6.028915], [2.868859, 0.199176, 14.066615], [0.03772, 3.125027, 6.026378], [0.035326, 3.12692, 14.064078], [0.032932, 3.128813, 22.101778], [1.242592, 1.663074, 23.834025], [1.242592, 1.663074, 32.045603], [1.242592, 1.663074, 40.257181], [4.148593, 1.253338, 24.479115], [4.148593, 1.253338, 32.690693], [4.148593, 1.253338, 40.902271], [4.155176, 1.248132, 0.322545], [1.65024, 4.569074, 23.834025], [1.65024, 4.569074, 32.045603], [1.65024, 4.569074, 40.257181], [4.55624, 4.159338, 24.479115], [4.55624, 4.159338, 32.690693], [4.55624, 4.159338, 40.902271], [4.562824, 4.154132, 0.322545], [0.426418, 0.109746, 26.209464], [0.426418, 0.109746, 34.421042], [0.426418, 0.109746, 42.63262], [2.466416, 3.015746, 26.209464], [2.466416, 3.015746, 34.421042], [2.466416, 3.015746, 42.63262], [1.242592, 1.663074, 28.584903], [1.242592, 1.663074, 36.796481], [1.242592, 1.663074, 45.008059], [4.148593, 1.253338, 27.939814], [4.148593, 1.253338, 36.151392], [4.148593, 1.253338, 44.36297], [1.65024, 4.569074, 28.584903], [1.65024, 4.569074, 36.796481], [1.65024, 4.569074, 45.008059], [4.55624, 4.159338, 27.939814], [4.55624, 4.159338, 36.151392], [4.55624, 4.159338, 44.36297], [5.372416, 5.712666, 22.103675], [5.372416, 5.712666, 30.315253], [5.372416, 5.712666, 38.526831], [5.372416, 5.712666, 46.738409], [3.332417, 2.806666, 30.315253], [3.332417, 2.806666, 38.526831], [3.332417, 2.806666, 46.738409], [5.805417, 0.005206, 24.15657], [5.805417, 0.005206, 32.368148], [5.805417, 0.005206, 40.579726], [2.899416, 2.911206, 24.15657], [2.899416, 2.911206, 32.368148], [2.899416, 2.911206, 40.579726], [2.906, 2.906, 0.0], [5.805417, 0.005206, 28.262359], [5.805417, 0.005206, 36.473937], [5.805417, 0.005206, 44.685515], [2.899416, 2.911206, 28.262359], [2.899416, 2.911206, 36.473937], [2.899416, 2.911206, 44.685515], [2.935173, 5.648568, 26.209464], [2.935173, 5.648568, 34.421042], [2.935174, 5.648568, 42.63262], [5.76966, 2.742568, 26.209464], [5.76966, 2.742568, 34.421042], [5.76966, 2.742568, 42.63262], [2.86366, 0.173844, 22.103675], [2.86366, 0.173844, 30.315253], [2.86366, 0.173844, 38.526831], [2.863659, 0.173844, 46.738409], [0.029174, 3.079844, 30.315253], [0.029174, 3.079844, 38.526831], [0.029174, 3.079844, 46.738409]]}, "structure_after_relaxing_A": {"symbols": ["O", "O", "O", "O", "O", "O", "O", "O", "O", "O", "O", "O", "O", "O", "O", "O", "O", "O", "O", "O", "O", "O", "O", "O", "O", "O", "O", "O", "O", "O", "O", "O", "O", "Zr", "Zr", "Zr", "Hf", "Hf", "Hf", "Hf", "Hf", "Zr", "Zr", "Zr", "Sr", "Sr", "Sr", "Ca", "Ca", "Ca", "Sr", "Sr", "Ca", "Ca", "Ca", "O", "O", "O", "O", "O", "O", "O", "O", "O", "O", "O", "O", "O", "O", "O", "O", "O", "O", "O", "O", "O", "O", "O", "O", "O", "O", "O", "O", "O", "O", "O", "O", "O", "O", "O", "O", "O", "O", "O", "Zr", "Zr", "Zr", "Zr", "Zr", "Zr", "Zr", "Zr", "Zr", "Zr", "Zr", "Zr", "Zr", "Sr", "Sr", "Sr", "Sr", "Sr", "Sr", "Sr", "Sr", "Sr", "Sr", "Sr", "Sr", "Sr"], "cell": [[5.812, 0.0, 0.0], [0.0, 5.812, 0.0], [-0.006584, 0.005206, 48.791304]], "positions": [[1.268386, 1.646101, 48.407453], [1.213716, 1.707511, 7.608223], [1.211884, 1.708873, 15.649502], [4.119879, 1.22945, 8.33505], [4.117798, 1.231705, 16.377158], [1.694684, 4.591463, 48.467659], [1.687334, 4.586336, 7.74035], [1.684552, 4.587728, 15.780641], [4.593496, 4.108276, 8.467177], [4.590654, 4.110694, 16.510333], [0.465828, 0.25246, 2.021251], [0.455589, 0.272608, 10.054232], [0.453888, 0.273427, 18.09971], [2.331411, 2.980082, 2.009009], [2.340896, 2.960168, 10.039872], [2.340082, 2.964836, 18.085183], [1.197353, 1.694629, 4.445095], [1.195871, 1.697989, 12.485077], [1.196217, 1.702258, 20.539369], [4.136493, 1.221607, 3.713506], [4.131095, 1.220262, 11.761419], [4.130847, 1.224804, 19.798766], [1.673734, 4.592541, 4.330473], [1.673723, 4.597418, 12.351681], [1.672179, 4.599965, 20.408148], [4.60769, 4.117704, 3.586277], [4.608947, 4.11969, 11.628023], [4.609759, 4.12242, 19.683496], [5.347822, 5.543171, 6.021717], [5.34923, 5.545071, 14.058868], [3.46775, 2.852014, 6.035869], [3.463922, 2.857512, 14.073228], [3.466955, 2.841051, 22.121381], [0.017531, -0.011645, -0.003179], [5.809606, 0.001893, 8.0377], [5.80771, 0.003799, 16.079924], [2.903606, 2.907893, 8.0377], [2.900805, 2.909471, 16.079157], [5.811981, -0.003159, 4.019122], [5.808409, 0.00284, 12.05655], [5.805855, 0.007997, 20.106872], [2.903086, 2.909969, 4.021391], [2.902409, 2.90884, 12.05655], [2.899815, 2.906789, 20.105147], [2.94318, 5.622036, 1.997073], [2.935959, 5.618503, 10.046485], [2.934933, 5.618369, 18.092102], [5.766915, 2.66943, 2.022465], [5.769493, 2.690759, 10.049022], [5.763767, 2.692765, 18.094532], [2.871401, 0.199442, 6.029899], [2.868859, 0.199176, 14.066615], [0.040615, 3.126234, 6.028058], [0.035326, 3.12692, 14.064078], [0.03192, 3.143753, 22.108431], [1.177515, 1.721949, 23.740079], [1.242592, 1.663074, 32.045603], [1.242469, 1.663111, 40.256012], [4.102962, 1.22994, 24.456697], [4.148593, 1.253338, 32.690693], [4.14831, 1.252421, 40.90119], [4.17356, 1.246534, 0.314059], [1.639846, 4.579193, 23.830023], [1.65024, 4.569074, 32.045603], [1.651091, 4.569583, 40.258401], [4.536767, 4.17302, 24.516061], [4.55624, 4.159338, 32.690693], [4.557272, 4.158322, 40.900992], [4.626486, 4.100322, 0.39653], [0.428505, 0.138851, 26.191875], [0.426418, 0.109746, 34.421042], [0.425612, 0.112268, 42.632338], [2.459814, 2.992846, 26.196563], [2.466416, 3.015746, 34.421042], [2.466185, 3.011645, 42.631087], [1.244327, 1.660992, 28.58913], [1.242592, 1.663074, 36.796481], [1.247497, 1.65733, 45.0093], [4.14923, 1.254284, 27.937869], [4.148593, 1.253338, 36.151392], [4.150558, 1.254316, 44.369677], [1.649285, 4.569283, 28.565321], [1.65024, 4.569074, 36.796481], [1.646853, 4.565961, 45.000536], [4.552647, 4.163284, 27.928335], [4.55624, 4.159338, 36.151392], [4.552339, 4.163215, 44.346801], [5.346891, 5.566218, 22.109947], [5.376263, 5.711469, 30.30961], [5.372416, 5.712666, 38.526831], [5.365516, 5.686928, 46.740828], [3.329527, 2.811156, 30.31058], [3.332417, 2.806666, 38.526831], [3.343666, 2.828581, 46.734992], [5.788257, 0.013761, 24.140059], [5.805417, 0.005206, 32.368148], [5.805484, 0.005058, 40.57952], [2.891859, 2.920877, 24.139131], [2.899416, 2.911206, 32.368148], [2.899934, 2.911016, 40.579288], [2.91092, 2.894175, -0.002089], [5.805987, 0.008363, 28.252663], [5.805417, 0.005206, 36.473937], [5.803871, 0.001428, 44.684668], [2.897421, 2.907214, 28.254016], [2.899416, 2.911206, 36.473937], [2.901379, 2.914797, 44.6837], [2.936032, 5.638036, 26.211352], [2.935173, 5.648568, 34.421042], [2.934643, 5.650433, 42.631474], [5.762614, 2.748412, 26.193508], [5.76966, 2.742568, 34.421042], [5.771582, 2.741499, 42.630362], [2.863034, 0.193555, 22.133726], [2.863074, 0.171268, 30.309399], [2.86366, 0.173844, 38.526831], [2.8619, 0.183595, 46.718916], [0.028097, 3.079701, 30.31157], [0.029174, 3.079844, 38.526831], [0.035308, 3.070616, 46.738896]]}}, "run_times": ["r²SCAN relaxation of a strained layer in the DFT code, 4 runs (20 atoms): 45 to 161 s each on 16 vCPUs (AMD EPYC, Intel Xeon).", "r²SCAN bands and permittivity of a strained layer in the DFT code, 2 runs (20 atoms): 98 to 212 s each on 16 vCPUs (Intel Xeon).", "r²SCAN, HSE06, dielectric-dependent hybrid and spin–orbit levels of a strained layer in the DFT code, 2 runs (20 atoms): 235 to 422 s each on 16 vCPUs (Intel Xeon).", "r²SCAN relaxation of the superlattice (120 atoms): 381 s on 16 vCPUs (Intel Xeon)."]}